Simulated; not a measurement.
{"formula": "TlGdZnS3", "space_group": "Cmcm", "property": "refractive index and optical absorption", "method": {"name": "r²SCAN+rVV10 by independent particles, moved to HSE06's gap, without excitons, local fields, phonons or spin–orbit coupling", "program": "dft", "known_error": "We have no test on magnets, and in our tests on 54 other crystals with direct gaps over 1.2 eV, it missed the refractive index measured below the gap by 3% on average."}, "notes": ["In a magnet one shift for all transitions is crude, and those within an ion's own shell, which colour many such crystals, are missing. If p, d or f levels of Tl form a band edge, spin–orbit coupling mixes them, which can brighten a weak or forbidden transition, though not one that parity forbids, and can shrink the spread between polarisations. r²SCAN+rVV10 misplaces the f levels of Gd, so the transitions from or to them are unreliable.", "Spin–orbit coupling, which is left out, narrows the band gap by an estimated 0.10 eV, and may move the onsets by as much.", "The onsets share the error of HSE06's gap. In our tests on 150 semiconductors to which it gave 1 to 4 eV, HSE06 missed the measured gap by 0.3 eV on average, and was up to about 1 eV too narrow in ionic ones.", "The remaining notes are on the crystal's structure and ground state.", "The gap in r²SCAN+rVV10 is typically 20 to 30% too narrow, by our tests.", "r²SCAN+rVV10 can choose the wrong magnetic order, or give one to a crystal that really has none."], "structure": {"cell": {"a": 3.979, "b": 13.916, "c": 10.596}, "sites": [["Tl", "4c", 0, 0.2548, 0.25], ["Gd", "4a", 0, 0, 0], ["Zn", "4c", 0, 0.5404, 0.25], ["S", "4c", 0, 0.9403, 0.25], ["S", "8f", 0, 0.3722, 0.5658]], "relaxed_in": "r²SCAN+rVV10", "starting_structure": "a calculated one from the Open Quantum Materials Database"}, "values": {"refractive_index_at_long_wavelengths": 2.48, "electronic_permittivity": 6.16, "refractive_index_at_589_nm": 2.63, "refractive_index_at_589_nm_by_polarisation": {"along a": 2.67, "along b": 2.6, "along c": 2.61}, "birefringence_at_long_wavelengths": 0.057, "birefringence_at_589_nm": 0.063, "abbe_number": 13, "onset_of_direct_absorption_at_1_per_μm_eV": 3.22, "onset_above_band_gap_eV": 0.06, "onset_of_direct_absorption_at_10_per_μm_eV": 3.85, "direct_absorption_at_589_nm_per_μm": 0, "efficiency_of_an_ideal_solar_cell_0.5_μm_thick_by_direct_absorption_percent": 2.5}, "ground_state": {"method": "r²SCAN+rVV10", "program": "dft", "energy_above_hull_meV_per_atom": 51, "magnetic_order": "antiferromagnetic"}, "notes_on_the_results": {"notes": ["Every transition is moved up by 0.56 eV, which makes the least direct gap 3.16 eV, as in HSE06. That is also its band gap.", "The transition across r²SCAN+rVV10's least direct gap is weak: its Kane energy 2|p|²/m is 0.71 eV, as a mean over polarisations (0.00 along a, 2.1 along b and 0.00 along c). The first transition at that point whose mean Kane energy is 1 eV or more lies 0.70 eV higher.", "Some polarisation reaches 1 per μm at 3.16 eV, and at 3.53 eV all of them do, a spread of 0.37 eV. By axis, it is first reached at 3.53 eV along a, 3.16 eV along b and 3.46 eV along c.", "Up to 10 eV, the mean ε₂, smoothed by 0.1 eV, has a peak of 13 at 5.6 eV.", "Sunlight (AM1.5G) offers 1.2 mA/cm² above the band gap of 3.16 eV, of which a film 500 nm thick on a mirror, with no reflection at its front, absorbs 1.0. With only the radiative loss of a perfect absorber with that gap, a film's efficiency would be 2.5%."]}, "run_times": {"this_property": ["HSE06 single point with band energies (24 atoms, 12 k-points, bands at 10 k-points, spin-polarised): 96 s on 16 vCPUs (Intel Xeon).", "r²SCAN+rVV10 single point with independent-particle optics (24 atoms, 72 k-points, 277 bands, k·p interpolation between the k-points, spin-polarised): 2.5 min on 16 vCPUs (Intel Xeon).", "r²SCAN+rVV10 single point with independent-particle optics (24 atoms, 72 k-points, 1 k-point for the optics, 96 empty bands, spin-polarised): 63 s on 16 vCPUs (AMD EPYC).", "Together these used 82 vCPU-minutes."]}}